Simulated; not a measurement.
{"step": "Ni(PF3)* → Ni* + PF3*", "face": "NiSi(111)", "about": "Part of a network of reactions for the thermal atomic layer deposition of NiSi on itself. The slab was cut from the crystal at rev-vdW-DF2's lattice (a = 5.156, b = 3.364, c = 5.600 Å), and is 8.2 Å thick, with its lowest 57% of atoms held and Ni and Si outermost. In rev-vdW-DF2 it had the lowest surface energy, by only 1 to 3%, of 39 endings of 9 low-index faces that aren't polar, each in its smallest cell, at chemical potentials midway between those of the film's equilibria with its two neighbouring solids. In rev-vdW-DF2's tests of this slab with Cl, CO and an adatom, a finer k-mesh than the energies' moved an energy of adsorption by up to 0.01 eV (0.8%), a wider cell (where the site was the same) by 0.009 eV (0.7%), and more held layers by 0.03 eV (2.3%), where the percentages are of those energies' mean size.", "method": "Plane-wave PAW DFT in our DFT code. rev-vdW-DF2 made the structures and vibrations, from starts that learned potentials proposed, and r²SCAN+rVV10, optB88-vdW and RPBE are single points on those structures. optB88-vdW is close kin to rev-vdW-DF2, so their agreement shows little, and RPBE has no dispersion, so it binds large fragments too weakly. A star marks what is adsorbed. Each fragment is alone in its cell on a clean face, where a film that grows is crowded and rough. Energies are electronic, with no zero-point energy unless they say so. The slab is Ni42Si48, with its lowest 51 atoms held, in a cell of 1.16 nm² by 25 Å, with a dipole correction. Its k-mesh is 2×2 shifted for structures and 3×3 shifted for energies, which are extrapolated from a Gaussian smearing of 0.2 eV. Each energy had a search for lower electronic states. rev-vdW-DF2's also tested for a magnet, and the other methods have spin only where it found one. Wavenumbers are with the slab held still, so by the reduced mass the stretch of a bond to one of its atoms is too low, by up to about half where that atom is much the lighter. Reactants and products are each at their lowest found, and apart, from runs that aren't among those timed here. Atoms count as bonded within 1.22 times the sum of their covalent radii plus 0.1 Å, and hollows of different stacking aren't told apart.", "search": "The learned potential PET-MAD began 18 scans and 40 guesses with the bonds half made, and refined the lowest, which it also tried at 24 other places. Another learned potential climbed from 32 copies of the lowest tops. DFT tried 2 of the lowest paths, and a lower one may exist. Moves between sites and conformers are taken to be faster than the step. One calculator jumped between all these structures, which is the likely cause of any warning on its trajectory's energy.", "known_errors": ["Against 15 barriers of small molecules on Ru, Rh, Ir and NiAl, derived from measurements (three are those of functionals that match molecular beams, one of them RPBE), the mean absolute error was 0.41 eV (46% of the mean size) in rev-vdW-DF2, 0.50 (55%) in r²SCAN+rVV10, 0.35 (39%) in optB88-vdW and 0.16 (18%) in RPBE. On average rev-vdW-DF2 put the 7 from the gas 0.56 eV (77%) too low, the 5 splittings on the surface 0.29 eV (31%) too low and the 3 recombinations 0.28 eV (22%) too high. In rev-vdW-DF2, 29 differences between them of over 0.2 eV (0.87 on average) were 58% off, and 86% had the right sign. So rev-vdW-DF2 missed our pass mark (0.2 eV and 25%, with differences under 50% off and 85% right in sign). RPBE met it. Trends between faces are barely tested. No measured case had a halogen, a precursor or a large ligand, or was on Mo or a silicide.", "In all 26 whole reactions that were checked against tabulated enthalpies (of metal halides, carbonyls and RuO₄), all four methods put the way from the gaseous precursor to the film too far uphill, by a mean 1.6 to 1.9 eV a molecule (47% to 57% of the mean size). Their spread doesn't show this error, and how it's shared among the steps is unknown.", "A random 162 steps were searched again on PET-MAD alone, about three times as hard and from another seed. In rev-vdW-DF2 its top was over 0.1 eV lower (about 14% of a typical barrier) in 24, and that much higher in 11. Only 10 of the lower ones were converged saddles that lead to the products, and those were at most 0.5 eV lower.", "As a test of the program alone, VASP made r²SCAN+rVV10 single points on the same structures for 1099 steps of smaller fragments without spin. Its barriers differed from our DFT code's by a mean 0.004 eV (0.6% of their mean size), and by at most 0.03."], "outcome": "The top is a saddle that was converged on DFT's forces, with a negative curvature along its mode. DFT relaxations from its two sides gave the structures before and after it. Those could stop at 0.05 eV/Å, so either may be a shelf and no true minimum.", "top_above_the_reactants_eV": {"rev-vdW-DF2": 0.94, "r²SCAN+rVV10": 1.02, "optB88-vdW": 0.95, "RPBE": 1.04, "range": "0.10 eV, 10% of their mean size (0.08 eV without RPBE)"}, "reaction_energy_eV": {"rev-vdW-DF2": 0.82, "r²SCAN+rVV10": 0.88, "optB88-vdW": 0.83, "RPBE": 0.87, "range": "0.06 eV, 7% of their mean size (0.06 eV without RPBE)", "signs": "agree"}, "rates": {"about": "By transition-state theory, at kT/h over the highest in free energy of the top and the two sides, with no tunnelling, diffusion or count of equivalent paths. Where two fragments meet, a constant is per site, and is to be multiplied by both coverages. The adsorbate's atoms vibrate harmonically on a rigid slab, with imaginary modes and those under 50 cm⁻¹ raised to that, which understates the entropy of what is loosely bound.", "°C": [200, 300, 400], "forward": {"rev-vdW-DF2_zero_point_change_to_the_top_eV": -0.02, "rev-vdW-DF2_prefactor_over_the_top_at_300_°C_per_s": "2.5e+12", "log10_rate_constant_per_s": {"rev-vdW-DF2": [2.6, 4.3, 5.6], "r²SCAN+rVV10": [1.7, 3.6, 4.9], "optB88-vdW": [2.4, 4.2, 5.4], "RPBE": [1.5, 3.4, 4.8], "range": [1.1, 0.9, 0.8], "range_without_RPBE": [0.9, 0.7, 0.7]}}, "backward": {"rev-vdW-DF2_zero_point_change_to_the_top_eV": -0.02, "rev-vdW-DF2_prefactor_over_the_top_at_300_°C_per_s": "2.5e+12", "log10_rate_constant_per_s": {"rev-vdW-DF2": [11.3, 11.5, 11.6], "r²SCAN+rVV10": [11.0, 11.3, 11.4], "optB88-vdW": [11.2, 11.4, 11.6], "RPBE": [10.7, 11.0, 11.2], "range": [0.6, 0.5, 0.4], "range_without_RPBE": [0.3, 0.2, 0.2]}}}, "in_rev-vdW-DF2": {"apart": {"Ni(PF3)*": "Ni to 3 Ni and 3 Si", "Ni*": "Ni to 3 Ni and 3 Si", "PF3*": "P to 1 Ni"}, "along_the_path": {"before": {"eV_against_the_top_on_the_structures_mesh": -0.95, "parting_Ni1–P3_Å": 2.07, "bonded": "Ni to 3 Ni and 3 Si"}, "top": {"eV_against_the_top_on_the_structures_mesh": 0.0, "parting_Ni1–P3_Å": 2.26, "bonded": "Ni to 2 Ni and 3 Si; P to 1 Ni"}, "after": {"eV_against_the_top_on_the_structures_mesh": -0.09, "parting_Ni1–P3_Å": 3.12, "bonded": "Ni to 2 Ni and 3 Si; P to 1 Ni"}}, "at_the_top": {"bonds_to_the_slab_Å": {"Ni1–Si(s)": [2.23, 2.29, 2.3], "Ni1–Ni(s)": [2.49, 2.49], "P3–Ni(s)": [2.29]}, "own_bonds_Å": {"Ni1–P3": 2.26, "F2–P3": 1.59, "P3–F4": 1.6, "P3–F5": 1.59}, "bader_charge_e": -0.4, "bader_charges_e": {"Ni1": -0.28, "F2": -0.79, "P3": 2.26, "F4": -0.79, "F5": -0.79}, "work_function_eV": {"clean": 4.92, "with_it": 5.26}, "d_band_centre_of_the_bonded_atoms_when_clean_eV": -2.1, "largest_move_of_a_slab_atom_Å": 0.3, "wavenumbers_cm-1": "51i 26 45 91 146 168 210 226 247 292 372 472 734 767 805", "structure_Å": "Ni1 0.00 0.00 0.40; F2 -0.77 1.32 2.85; P3 -1.51 0.15 2.06; F4 -2.90 0.37 2.84; F5 -1.13 -1.12 2.94; Ni(s) 1.36 1.00 -1.43; Si(s) -0.62 1.94 -0.67; Si(s) -1.02 -1.87 -0.28; Ni(s) -2.45 0.23 -0.03; Si(s) 2.16 -0.70 0.16"}}, "run_times": ["a search for a fragment's poses with the learned potential PET-MAD (95 atoms): 1,098 s on 16 vCPUs (AMD EPYC).", "a search for a step's saddles with the learned potential PET-MAD (95 atoms): 1,985 s on 16 vCPUs (AMD EPYC).", "rev-vdW-DF2 search for a saddle and its ends in our DFT code, with the learned potential PET-MAD choosing the steps, 2 runs (95 atoms): 562 to 768 s each on 16 vCPUs (AMD EPYC).", "rev-vdW-DF2 relaxation of a slab in our DFT code (90 atoms): 40 s on 16 vCPUs (AMD EPYC).", "rev-vdW-DF2 single point on a slab in our DFT code, with a search for lower electronic states, 3 runs (90 to 95 atoms): 27 to 360 s each on 16 vCPUs (AMD EPYC).", "r²SCAN+rVV10 single point on a slab in our DFT code, with a search for lower electronic states, 2 runs (90 to 95 atoms): 126 to 203 s each on 16 vCPUs (AMD EPYC).", "optB88-vdW single point on a slab in our DFT code, with a search for lower electronic states, 2 runs (90 to 95 atoms): 44 to 72 s each on 16 vCPUs (AMD EPYC).", "RPBE single point on a slab in our DFT code, with a search for lower electronic states, 2 runs (90 to 95 atoms): 29 to 59 s each on 16 vCPUs (AMD EPYC).", "searches for saddles and their ends with a learned potential, and not DFT (95 atoms): 38 s on one shared H100.", "rev-vdW-DF2 force constants of an adsorbate by finite differences in our DFT code (95 atoms): 599 s on 16 vCPUs (AMD EPYC)."]}